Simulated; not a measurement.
{"formula": "C12H10CdN2O8", "space_group": "P2/c", "property": "band gap", "method": {"name": "HSE06, without phonons or spin–orbit coupling, but for the values that name the coupling", "program": "dft", "known_error": "In our tests on 150 semiconductors to which it gave 1 to 4 eV, HSE06 missed the measured gap by 0.3 eV on average, and was up to about 1 eV too narrow in ionic ones."}, "notes": ["Coordinates of k are in the reciprocal axes of the conventional cell."], "structure": {"cell": {"a": 8.299, "b": 7.274, "c": 10.585, "beta": 93.49}, "sites": [["N", "4g", 0.3508, 0.131, 0.1302], ["H", "4g", 0.0816, 0.2535, 0.5337], ["H", "4g", 0.1197, 0.1005, 0.6403], ["H", "4g", 0.2014, 0.071, 0.9725], ["H", "4g", 0.3559, 0.3565, 0.5916], ["H", "4g", 0.3853, 0.2082, 0.8222], ["Cd", "2e", 0, 0.5786, 0.25], ["C", "4g", 0.2555, 0.3874, 0.3465], ["C", "4g", 0.3155, 0.1327, 0.0033], ["C", "4g", 0.4042, 0.2921, 0.3996], ["C", "4g", 0.4191, 0.2116, 0.9226], ["C", "4g", 0.4377, 0.2908, 0.5297], ["C", "4g", 0.488, 0.2137, 0.1806], ["O", "4g", 0.0405, 0.1951, 0.6095], ["O", "4g", 0.1315, 0.388, 0.41], ["O", "4g", 0.253, 0.0512, 0.2042], ["O", "4g", 0.2604, 0.4717, 0.2428]], "relaxed_in": "r²SCAN+rVV10", "starting_structure": "a measured one from the Crystallography Open Database"}, "values": {"band_gap_eV": 3.53, "gap_type": "direct", "valence_top_at": "zone-boundary point k = (0, 0.5, 0)", "conduction_bottom_at": "zone-boundary point k = (0, 0.5, 0)", "least_direct_gap_eV": 3.53, "band_gap_with_spin_orbit_eV": 3.53}, "ground_state": {"method": "r²SCAN+rVV10", "program": "dft", "energy_above_hull_meV_per_atom": 294, "band_gap_eV": 2.68, "magnetic_order": "none"}, "notes_on_the_results": {"notes": ["Spin–orbit coupling doesn't change the gap in r²SCAN on this structure, and so is taken not to change HSE06's.", "The remaining notes are on the crystal's structure and ground state.", "Its volume ends 6% smaller than in the measured structure from which it began. The calculation leaves out thermal and zero-point expansion."]}, "run_times": {"this_property": ["HSE06 single point with band energies (66 atoms, 18 k-points, bands at 7 k-points): 40 s on 32 vCPUs (AMD EPYC).", "r²SCAN single point, 2 runs (66 atoms): 14 s (18 k-points) and 15 s (75 k-points) on 16 vCPUs (AMD EPYC).", "r²SCAN single point with band energies, 3 runs (66 atoms, 18 k-points): from 11 s (bands at 10 k-points) to 20 s (bands at 46 k-points) on 16 vCPUs (AMD EPYC), summing to 45 s.", "r²SCAN+SOC single point with band energies (66 atoms, 18 k-points, with a search for the band edges over many further k-points): 31 s on 16 vCPUs (AMD EPYC).", "Together these used 49 vCPU-minutes.", "Of these, the runs added for a study of the band edges with spin–orbit coupling (methods run: r²SCAN, r²SCAN+SOC) used 28 vCPU-minutes.", "A calculation may also rest on runs that weren't added for it."]}}